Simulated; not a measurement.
{"material": "amorphous Al₉₅Si₅ oxynitride with 23% N", "family": "amorphous high-κ oxides", "design": {"base": "Al", "second": "Si", "second_percent": 5, "third": null, "third_percent": 0, "fourth": null, "fourth_percent": 0, "nitrogen": 23}, "nominal_atomic_percent": {"Al": 40.12, "N": 13.29, "O": 44.48, "Si": 2.11}, "method": "One cell of this glass, which learned potentials quenched from the melt and DFT then relaxed. One cell's values scatter about the glass's. Springs kept the hot anions from pairing. So fast a quench leaves more disorder than a real glass has, and the composition may really crystallise or unmix. VASP then calculated the cells in r²SCAN+rVV10 at one k-point, without spin. A cell counts as relaxed if no force is over 0.15 eV/Å. A learned potential proposes how the ions follow a strain or a field, and directions in which it slides are pinned. That can leave one cell's modulus a fifth too high. The moduli are Voigt's averages, an upper bound. Neighbours are counted within 1.32 times the cation's usual distance to its three nearest anions, and their means are over the cations. The mean bond length averages each kind of bond's median. The formation energy is from the elements' crystals and molecules, whose runs had their own cutoff and k-meshes, with no correction. The electrons' responses are plain r²SCAN's. The spectrum is of independent electrons on a finer mesh, with the empty bands raised by HSE06's shift. Tauc's line is fitted where α is 30,000 to 200,000 per cm, and no gap is given where it ends well below the cells' lowest transitions. The index is at 633 nm, from ε∞ in a finite field, with that spectrum's dispersion.", "check_against_measurements": {"summary": "Against measurements on dense films and bulk glasses of oxides and oxynitrides, this method's mean error, and its root-mean-square error in a change, were: density 1% low and 5% (45 cases); Young's modulus 18% low and 21% (29 cases); index 1% high and 3% (34 cases); dielectric constant κ 3% low and 37% (76 cases); Tauc gap 13% low and 23% (31 cases, and 1 with no value). Over amorphous materials of all sorts, they were 1% high and 2% for 50 bond lengths, and 1% high and 13% for 53 coordination numbers. No formation energy or thermal conductivity was compared.", "properties": {"density": {"bar": "met", "least_change_taken_as_resolved": "12%"}, "Young's modulus": {"bar": "missed, with an error in a change of 21% (23% among films), against a bar of 11% and 64% for predicting no change", "least_change_taken_as_resolved": "26%"}, "refractive index": {"bar": "missed, with an error in a change of 4.1% among films, against a bar of 3.5% and 19% for predicting no change", "least_change_taken_as_resolved": "7%"}, "dielectric constant κ": {"bar": "missed, with an error in a change of 37% (45% among films), against a bar of 15% and 90% for predicting no change", "least_change_taken_as_resolved": "57%"}, "Tauc gap": {"bar": "missed, with an error in a change of 23%, against a bar of 9% and 39% for predicting no change", "least_change_taken_as_resolved": "26%"}, "mean bond length": {"bar": "missed, with an error in a change of 2.7% among films, against a bar of 2% and 22% for predicting no change", "least_change_taken_as_resolved": "4%"}, "mean coordination number": {"bar": "missed, with an error in a change of 13% (15% among films), against a bar of 10% and 69% for predicting no change", "least_change_taken_as_resolved": "17%"}}}, "atoms_in_the_cell": {"Al": 39, "N": 13, "O": 43, "Si": 2}, "density_g_per_cm3": 3.047, "youngs_modulus_gpa": 156.47, "mean_coordination": 4.268, "mean_bond_length_angstrom": 1.813, "formation_energy_ev_per_atom": -2.717, "static_dielectric_constant": 8.87, "refractive_index": 1.759, "tauc_gap_ev": 4.622, "bulk_modulus_gpa": 119.73, "shear_modulus_gpa": 61.017, "electronic_dielectric_constant": 3.032, "hse06_gap_between_levels_at_gamma_ev": 4.313, "failures": [], "structure_from_the_learned_potential": {"cubic_cell_side_angstrom": 10.24, "positions_angstrom": {"Al": [[4.765, 9.909, 4.46], [10.197, 5.148, 8.76], [8.612, 0.368, 1.312], [8.031, 4.193, 5.504], [2.779, 5.182, 9.392], [4.716, 8.586, 7.196], [0.589, 2.496, 2.709], [3.306, 4.409, 4.194], [8.263, 1.913, 3.861], [5.279, 3.248, 0.329], [4.176, 0.827, 6.662], [2.135, 2.813, 10.146], [1.653, 5.675, 6.544], [9.006, 9.249, 8.255], [3.492, 1.842, 2.332], [3.064, 8.144, 10.061], [7.725, 9.343, 5.598], [2.146, 0.939, 4.78], [5.972, 6.052, 4.913], [1.336, 7.984, 7.914], [0.936, 0.103, 9.964], [8.706, 1.756, 6.712], [1.387, 0.968, 7.625], [6.908, 8.396, 9.98], [3.993, 0.553, 9.743], [2.443, 9.2, 2.329], [10.109, 7.886, 0.646], [6.638, 0.915, 8.932], [0.683, 3.334, 5.752], [2.284, 6.45, 1.956], [5.983, 0.455, 1.636], [7.273, 4.044, 8.5], [1.82, 8.625, 5.217], [6.909, 6.818, 7.318], [10.008, 9.477, 3.561], [4.603, 5.337, 7.024], [5.409, 2.987, 4.632], [5.187, 7.841, 2.325], [9.328, 6.983, 5.37]], "N": [[4.7, 1.61, 0.971], [3.498, 9.355, 5.793], [3.157, 0.351, 3.319], [0.944, 7.339, 6.188], [7.687, 5.965, 5.789], [5.879, 6.41, 3.194], [2.272, 1.213, 9.289], [4.842, 4.575, 5.362], [5.002, 0.397, 8.187], [1.541, 8.885, 0.676], [3.01, 5.593, 7.71], [0.537, 9.64, 8.207], [7.018, 10.157, 0.228]], "O": [[8.557, 4.951, 9.143], [1.947, 2.35, 1.597], [5.604, 9.461, 2.902], [3.032, 6.451, 0.322], [4.171, 3.05, 3.384], [0.59, 6.831, 9.078], [3.683, 3.755, 9.963], [8.088, 0.549, 7.919], [6.02, 9.199, 5.627], [7.711, 3.204, 6.987], [0.172, 2.08, 7.035], [5.095, 1.367, 5.246], [9.324, 9.034, 1.898], [0.196, 4.742, 7.019], [9.885, 3.873, 2.314], [3.107, 8.309, 8.31], [7.382, 1.237, 2.442], [8.845, 8.515, 4.511], [0.789, 10.113, 5.134], [8.156, 0.804, 5.299], [9.743, 1.077, 3.016], [8.27, 5.887, 1.869], [5.228, 6.955, 6.365], [7.075, 3.264, 4.242], [4.225, 9.278, 0.451], [9.821, 1.026, 0.255], [1.428, 2.437, 4.258], [1.234, 4.234, 9.634], [8.695, 8.214, 9.695], [0.467, 6.436, 1.628], [9.798, 5.841, 4.088], [6.485, 2.689, 9.336], [2.553, 5.084, 2.847], [2.013, 4.469, 5.368], [9.321, 3.094, 4.989], [6.223, 7.267, 0.912], [1.283, 8.445, 3.471], [3.443, 7.741, 2.468], [6.099, 4.55, 1.095], [8.302, 8.224, 6.957], [6.131, 8.031, 8.425], [6.082, 5.259, 8.043], [2.6, 1.57, 6.447]], "Si": [[9.68, 5.449, 2.541], [6.661, 5.859, 1.811]]}}, "structure_relaxed_by_dft": {"cubic_cell_side_angstrom": 10.254, "positions_angstrom": {"Al": [[4.764, 9.921, 4.465], [10.209, 5.164, 8.778], [8.635, 0.372, 1.321], [8.049, 4.198, 5.515], [2.784, 5.186, 9.406], [4.739, 8.597, 7.197], [0.591, 2.505, 2.715], [3.304, 4.408, 4.202], [8.282, 1.913, 3.874], [5.284, 3.258, 0.331], [4.187, 0.819, 6.672], [2.129, 2.816, 10.161], [1.646, 5.681, 6.551], [9.021, 9.258, 8.265], [3.495, 1.845, 2.335], [3.08, 8.153, 10.068], [7.728, 9.353, 5.605], [2.15, 0.942, 4.789], [5.98, 6.059, 4.928], [1.344, 7.998, 7.925], [0.943, 0.099, 9.975], [8.72, 1.752, 6.725], [1.392, 0.974, 7.637], [6.921, 8.408, 9.996], [4.005, 0.556, 9.756], [2.448, 9.21, 2.333], [10.12, 7.899, 0.652], [6.659, 0.923, 8.951], [0.681, 3.34, 5.757], [2.289, 6.462, 1.955], [6.002, 0.46, 1.645], [7.28, 4.05, 8.513], [1.82, 8.636, 5.219], [6.922, 6.819, 7.336], [10.023, 9.49, 3.571], [4.602, 5.343, 7.038], [5.414, 2.991, 4.638], [5.201, 7.86, 2.328], [9.332, 6.995, 5.376]], "N": [[4.712, 1.613, 0.975], [3.497, 9.376, 5.801], [3.158, 0.348, 3.323], [0.937, 7.352, 6.195], [7.697, 5.973, 5.799], [5.899, 6.435, 3.21], [2.28, 1.214, 9.299], [4.844, 4.581, 5.37], [5.022, 0.405, 8.2], [1.549, 8.892, 0.672], [3.003, 5.594, 7.717], [0.543, 9.657, 8.215], [7.041, 10.177, 0.233]], "O": [[8.559, 4.981, 9.143], [1.949, 2.353, 1.6], [5.614, 9.482, 2.912], [3.024, 6.462, 0.319], [4.169, 3.05, 3.394], [0.589, 6.844, 9.081], [3.685, 3.758, 9.98], [8.109, 0.552, 7.941], [6.017, 9.218, 5.654], [7.732, 3.207, 7.003], [0.174, 2.076, 7.033], [5.088, 1.368, 5.244], [9.336, 9.048, 1.906], [0.194, 4.745, 7.033], [9.908, 3.885, 2.314], [3.115, 8.324, 8.317], [7.404, 1.231, 2.453], [8.852, 8.532, 4.519], [0.79, 10.125, 5.129], [8.17, 0.8, 5.312], [9.764, 1.078, 3.021], [8.281, 5.894, 1.865], [5.234, 6.958, 6.38], [7.085, 3.265, 4.255], [4.235, 9.291, 0.442], [9.849, 1.024, 0.264], [1.429, 2.44, 4.265], [1.231, 4.242, 9.645], [8.712, 8.229, 9.713], [0.469, 6.445, 1.626], [9.805, 5.86, 4.089], [6.496, 2.696, 9.355], [2.559, 5.1, 2.856], [2.01, 4.478, 5.374], [9.336, 3.098, 4.991], [6.235, 7.283, 0.918], [1.284, 8.453, 3.471], [3.455, 7.752, 2.469], [6.095, 4.563, 1.106], [8.313, 8.236, 6.964], [6.147, 8.043, 8.437], [6.083, 5.259, 8.054], [2.61, 1.564, 6.459]], "Si": [[9.695, 5.463, 2.541], [6.667, 5.874, 1.821]]}}, "run_times": ["melt and quench on the learned potential PET-MAD-S 1.6 (with VASP's single points, to correct its pressure), 6 runs (97 to 102 atoms): 5,047 to 8,960 s each on 4 vCPUs (AMD EPYC, Intel Xeon).", "r²SCAN+rVV10 relaxation in VASP, 6 runs (97 to 102 atoms): 198 to 331 s each on 16 vCPUs (AMD EPYC, Intel Xeon).", "r²SCAN response to a field in VASP, 4 runs (97 to 102 atoms): 480 to 794 s each on 16 vCPUs (AMD EPYC, Intel Xeon).", "r²SCAN+rVV10 force constants in VASP, 4 runs (97 to 102 atoms): 273 to 599 s each on 16 vCPUs (AMD EPYC, Intel Xeon).", "r²SCAN+rVV10 elastic constants in VASP, 6 runs (97 to 102 atoms): 504 to 817 s each on 16 vCPUs (AMD EPYC, Intel Xeon).", "HSE06 levels in VASP, 4 runs (97 to 102 atoms): 71 to 118 s each on 16 vCPUs (AMD EPYC, Intel Xeon).", "r²SCAN optical spectrum in VASP, 4 runs (97 to 102 atoms): 340 to 573 s each on 16 vCPUs (AMD EPYC, Intel Xeon)."]}